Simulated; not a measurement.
{"formula": "Mg2Pd5Bi", "space_group": "I4/mmm", "property": "electric field gradients and quadrupole couplings", "method": {"name": "r²SCAN", "program": "dft", "known_error": "In our tests on 74 crystals, 83 quadrupole couplings of various elements lay typically 10% from the measured ones, and within 25% four times in five, though small ones can be far off."}, "notes": ["Spin–orbit coupling is left out, which can move the gradients at and beside Bi. In our tests it moved some heavy elements' by next to nothing, and Bi's in Bi₂Se₃ by over half."], "caution": "Some of these results are doubtful; see the notes after them.", "structure": {"cell": {"a": 4.157, "c": 15.221}, "sites": [["Mg", "4e", 0, 0, 0.2474], ["Pd", "2a", 0, 0, 0], ["Pd", "8g", 0, 0.5, 0.1349], ["Bi", "2b", 0, 0, 0.5]], "relaxed_in": "r²SCAN", "starting_structure": "a calculated one from the Alexandria database"}, "values": {"sites": null}, "ground_state": {"method": "r²SCAN", "program": "dft", "energy_above_hull_meV_per_atom": 56, "magnetic_order": "none"}, "notes_on_the_results": {"notes": ["The gradients are for atoms at rest. Vzz is the tensor's principal value of largest size, in 10²¹ V/m², and η its asymmetry. C_Q is the size of eQVzz/h, for ²⁰⁹Bi, which has spin 9/2 and Q = −422 mb (arXiv:2503.19488). A site's number counts its element's sites in the structure's order. None is given as a value, since a gradient at Bi didn't settle.", "The gradient at Bi didn't settle, since its Vzz of about +2.09 changes by 0.55 on a coarser mesh of k-points.", "Vzz at other sites: Mg −0.21, Pd1 −9.53, Pd2 −6.18.", "At another element's site that isn't called unsure, a coarser mesh of k-points may change the gradient by up to a quarter, or by 0.04 × 10²¹ V/m² where it is small.", "The remaining notes are on the crystal's structure and ground state.", "The crystal lies 56 meV per atom above another structure of this formula, one built by analogy with a form of Mg₂Pd₅Sb, in space group Pbam."]}, "run_times": {"this_property": ["r²SCAN single point with electric field gradients (8 atoms, 3,087 k-points, 800 eV cutoff): 44 s on 16 vCPUs (Intel Xeon).", "r²SCAN single point with electric field gradients (8 atoms, 1,728 k-points, 800 eV cutoff): 1.7 min on 4 vCPUs (Intel Xeon).", "Together these used 19 vCPU-minutes."]}}